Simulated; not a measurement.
{"formula": "RhAu3Zn6", "space_group": "P2_1/m", "property": "Bader charges", "method": {"name": "r²SCAN, with Bader's analysis of the density", "program": "our DFT code", "known_error": "In our tests on over 100 crystals, our DFT code's and VASP's mean charges of an element differed by 0.01 e in the median, and by about 0.3 e at most, in perchlorates, where our DFT code's match a calculation with all the electrons."}, "notes": ["Sites are numbered by element in the order of the structure's list, and are given only where an element's atoms differ by 0.05 e or more.", "A Bader charge is not an oxidation state: in a salt it's usually smaller, and in an alloy it also counts how the atoms share the space.", "Our own script averages the atoms' charges, and gives any maximum of the density on a bond between two like atoms of a non-metal or metalloid to those atoms.", "Electrons between the atoms, as in an electride, count as an atom's unless the density has a maximum there.", "The values leave out spin–orbit coupling."], "caution": "The crystal's structure or ground state is in some doubt; see the notes after the results.", "structure": {"cell": {"a": 8.058, "b": 4.105, "c": 9.144, "beta": 98.03}, "sites": [["Rh", "2e", 0.0509, 0.25, 0.3796], ["Au", "2e", 0.2478, 0.25, 0.0222], ["Au", "2e", 0.4545, 0.25, 0.5996], ["Au", "2e", 0.6625, 0.25, 0.2084], ["Zn", "2e", 0.1396, 0.25, 0.6731], ["Zn", "2e", 0.3485, 0.25, 0.3084], ["Zn", "2e", 0.5405, 0.25, 0.902], ["Zn", "2e", 0.7763, 0.25, 0.5049], ["Zn", "2e", 0.8622, 0.25, 0.7928], ["Zn", "2e", 0.9443, 0.25, 0.0974]], "relaxed_in": "r²SCAN", "starting_structure": "a calculated one from the Alexandria database"}, "values": {"mean_charges_e": {"Rh": -0.69, "Au": -0.64, "Zn": 0.44}, "charges_of_unlike_sites_e": {"Au1": -0.78, "Au2": -0.58, "Au3": -0.57, "Zn1": 0.46, "Zn2": 0.48, "Zn3": 0.53, "Zn4": 0.46, "Zn5": 0.28, "Zn6": 0.4}, "mean_basin_volumes_Å3": {"Rh": 17.6, "Au": 20.1, "Zn": 12.0}}, "ground_state": {"method": "r²SCAN", "program": "our DFT code", "energy_above_hull_meV_per_atom": 44, "magnetic_order": "none"}, "notes_on_the_results": {"notes": ["The remaining notes are on the crystal's structure and ground state.", "Started from a learned potential's guess instead, DFT relaxes the crystal into another form, with space group P2_1/m and 14.85 Å³ per atom, which is 13 meV per atom lower, and which the energy above the hull doesn't count."]}, "run_times": {"this_property": ["Our DFT code, r²SCAN single point with Bader charges (20 atoms, 320 k-points): 45 s on 16 vCPUs (Intel Xeon)."]}}